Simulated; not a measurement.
{"formula": "SrCaLa2Se4", "space_group": "P2/m", "property": "plasma frequency and Fermi velocity", "method": {"name": "r²SCAN+rVV10", "program": "The DFT code and BoltzTraP2 26.3.1", "known_error": "In our tests on 28 metals, its plasma frequencies missed the measured ones by 13% in the median and were mostly too high, most of all in the magnets Fe and FeSn, at 1.7 and 2.6 times the measured."}, "notes": ["BoltzTraP2 interpolated the bands from 1921 irreducible k-points. The sums over the Fermi surface are at 300 K, without spin–orbit coupling. The plasma frequency is Drude's, unscreened. All electrons are taken to have one mean free path λ, which isn't calculated. Correlations that make electrons heavier are left out."], "structure": {"cell": {"a": 7.397, "b": 4.266, "c": 7.501, "beta": 109.13}, "sites": [["Sr", "1a", 0, 0, 0], ["Ca", "1e", 0.5, 0.5, 0], ["La", "1f", 0, 0.5, 0.5], ["La", "1g", 0.5, 0, 0.5], ["Se", "2m", 0.2585, 0, 0.7572], ["Se", "2n", 0.2553, 0.5, 0.2475]], "relaxed_in": "r²SCAN+rVV10", "starting_structure": "a calculated one from the Alexandria database"}, "values": {"plasma_frequency_eV": 3.62, "rms_fermi_velocity_1e5_m_per_s": 5.7, "resistivity_times_mean_free_path_1e-16_ohm_m2": 22.5, "lowest_plasma_frequency_eV": 3.15, "highest_plasma_frequency_eV": 3.9, "resistivity_times_mean_free_path_along_best_axis_1e-16_ohm_m2": 19.8, "resistivity_times_mean_free_path_along_worst_axis_1e-16_ohm_m2": 28.1}, "ground_state": {"method": "r²SCAN+rVV10", "program": "dft", "energy_above_hull_meV_per_atom": 56, "magnetic_order": "none"}, "notes_on_the_results": {"notes": ["The plasma frequency is 3.90 eV along a, 3.76 along b and 3.15 normal to the ab plane, with a root mean square of 3.62. On their own k-mesh, these sums have 0.43 states per eV and atom at the Fermi level.", "The resistivity times λ is 19.8 × 10⁻¹⁶ Ω m² along a, 21.2 along b and 28.1 normal to the ab plane, with a harmonic mean of 22.5."]}, "run_times": {"this_property": ["r²SCAN+rVV10 single point with band energies, 7 runs (8 atoms, 224 k-points): from 11 s (bands at 100 k-points) to 48 s (bands at 1,921 k-points) on 16 vCPUs (AMD EPYC), summing to 2.6 min.", "BoltzTraP2, band interpolation and Boltzmann transport, 4 runs (8 atoms, 4 bands): from 3 s (100 irreducible k-points) to 13 s (1,921 irreducible k-points) on 4 vCPUs (Intel Xeon), summing to 22 s.", "Together these used 43 vCPU-minutes."]}}